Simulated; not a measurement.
{"formula": "BaTe2", "space_group": "I4/mcm", "property": "barrier to an ion's migration", "of": {"ion": "Ba", "charge": 2, "mechanism": "interstitial", "path": "the easiest"}, "method": {"name": "HSE06 in a supercell, on paths from nudged elastic bands in the learned potential PET-MAD", "program": "The DFT code, with UPET 0.3.1 and ASE 3.30 for the paths", "known_error": "In our tests on 21 barriers of charged defects in insulators, nearly all of them vacancies, HSE06 missed the measured one by 0.16 eV on average and was too low in 17, where r²SCAN missed by 0.13 eV."}, "notes": ["The barrier is the least energy, above the lowest form of one isolated interstitial, at which the hops that were found join into an endless path. The energy to make the interstitial, its binding to other defects, and zero-point motion are left out.", "The potential's own figures, the hops' lengths and the size corrections come from structures that the learned potential PET-MAD relaxed and DFT didn't. The potential was trained on r²SCAN, and has no notion of charge.", "Each energy has its own size correction, for the strain between the defect and its periodic copies, which the potential finds in a cell of 288 atoms.", "HSE06 samples the supercell's whole zone with a mesh of 4 k-points.", "The search follows a limited number of forms and hops, and can miss a lower path.", "Fixed settings of the search for hops, unless a run says otherwise: BFGS relaxes the defect's forms to 0.015 eV/Å or for 150 steps, whichever comes first. Each hop is first relaxed halfway along, in up to 5 of the roomiest ways past the atoms in between. Only hops that may bear on a barrier, and a few more, get a band, by one of those ways. Another way gets one only if its middle lies below that band's top, so a lower way can be missed. A band starts with 5 to 9 images between its ends, and has springs of 1 eV/Å² and the improved tangent. FIRE moves it to 0.3 eV/Å or for 25 steps, and then, with its top image climbing and looser limits for the others, to 0.04 eV/Å or for 80 steps. A band that passes a resting place is split there. A top image that hasn't settled is then moved on its own, by BFGS. A hop is given up if its ends relax to other places, if over 0.12 eV/Å is left on its top image, or if an atom jumps over 2.2 Å between images. In a larger cell BFGS relaxes each form and saddle to 0.01 eV/Å or for 110 steps, with a saddle kept from moving along its unstable mode, or along its band if none is found. It counts as lost there if its fastest atom's distance to one of its 4 nearest neighbours changes by over 0.3 Å. Any band still running 120 minutes into the search is stopped, and so is any relaxation at 180 minutes.", "Fixed settings of the denser bands in PET-MAD: up to 12 hops that still have no saddle, and may decide the easiest path or the barrier that was asked for, get such bands from two starts, and keep the lower. Those have 7 to 35 images between their ends, whatever number the run has set, and springs of 5 eV/Å². FIRE moves them whole for up to 250 steps, and only then do their top images climb, by BFGS. They are given up 220 minutes into the search, and in this potential the search's other two limits on time are 180 minutes longer than usual.", "Fixed settings of DFT's correction of a hop: it takes up to 10 quasi-Newton steps, which start from the potential's force constants and move no atom over 0.2 Å. They end once the next is predicted to change the energy by under 0.02 eV, or 0.06 after the last that is allowed, and that change is added. A saddle whose first forces reach 0.15 eV/Å (rms) is also tested by a step off it, if any step is left. HSE06 takes its own such steps after the semilocal functional's, from that one's geometry and force constants wherever it has settled the cell.", "The values leave out spin–orbit coupling.", "The remaining notes are on the crystal's structure and ground state.", "Without spin–orbit coupling, a narrow gap in r²SCAN+rVV10 of a compound of Sb, Te, Hg or Tl can be too wide as well as too narrow."], "caution": "Some of these results are doubtful; see the notes after them.", "values": {"barrier_eV": 0.14, "path_crosses_the_crystal": "in the ab plane", "hops_calculated_in_DFT": [{"between": "form A and form B", "atoms_move_by_Å": [1.75, 1.61], "saddle_above_the_lowest_form_eV": 0.14}], "energy_above_the_lowest_form_eV": {"form A": 0.0, "form B": 0.14}, "size_correction_in_the_barrier_eV": -0.05, "by_the_learned_potential_alone": {"barrier_eV": 0.14, "energies_along_the_limiting_hop_without_size_correction_eV": [0.01, 0.07, 0.16, 0.2, 0.19, 0.14, 0.09], "limiting_hop_bows_by_Å": 0.2}}, "structure": {"cell": {"a": 7.204, "c": 8.925}, "sites": [["Ba", "4a", 0, 0, 0.25], ["Te", "8h", 0.1368, 0.6368, 0]], "relaxed_in": "r²SCAN+rVV10", "starting_structure": "a calculated one from the Materials Project"}, "ground_state": {"method": "r²SCAN+rVV10", "program": "dft", "energy_above_hull_meV_per_atom": 0, "magnetic_order": "none"}, "notes_on_the_results": {"notes": ["The supercell has 48 atoms and repeats every 13.5 Å, with the crystal's lattice held. The interstitial is made by adding Ba²⁺, against a uniform background charge, so no polaron goes with it. The lattice is r²SCAN+rVV10's, and HSE06's own could give another barrier. Nothing is added to HSE06 for the dispersion forces that the ground state's method has. The potential has no notion of charge, so its own energies may be those of another charge.", "As the potential relaxes it, without DFT, the interstitial can rest in several forms. Form A is at (0.34, 0.16, 0.17), with 7 Te at 3.31 to 3.69 Å and 2 Ba at 3.56 Å (1 atom of Te has moved 2.0 Å). Form B, which is 0.08 eV higher, is a pair of Ba atoms 3.50 Å apart, in place of one on a site of Ba.", "The limiting hop runs uphill nearly all the way, so the barrier is the interstitial's own energy at its upper end, from which it has next to no barrier against falling back.", "Where the potential has the limiting hop's saddle, the Ba that moves farthest has 5 Te at 3.22 to 3.68 Å and 2 Ba at 3.66 to 4.19 Å (of the other atoms the nearest is Te, at 3.79 Å). On the site that it leaves, its nearest Te in the perfect crystal are 8 at 3.58 Å. If its nearest Te at the saddle had stayed where they are in the perfect crystal, they would be 2.70 to 3.85 Å away.", "For comparison, r²SCAN+rVV10 by the DFT code puts the limiting saddle 0.14 eV above the same form of the interstitial, with the same correction for the cell's size, where HSE06 has 0.13.", "On the interstitial as r²SCAN+rVV10 had relaxed it, HSE06 found forces of 0.11 eV/Å (rms), and took 1 step, which moved atoms by up to 0.04 Å. On the saddle as r²SCAN+rVV10 had relaxed it, HSE06 found forces of 0.11 eV/Å (rms), and took 1 step, which moved atoms by up to 0.06 Å.", "Of 14 candidate hops, the potential has a finished band for 6. The search dropped 6 of the 14 beforehand, for lying over about 5 eV halfway or for sliding to another resting place. With no correction for the cell's size, it has the limiting hop's top at 0.20 eV. The lowest hops that this calculation left to the potential are one from form B to form B, in which the interstitial only turns in place, 2 atoms moving by 2.48 and 2.48 Å, with its top at 0.47 eV; one from form A to form B, in which 2 atoms move together, by 2.53 and 1.75 Å, at 0.47 eV; one from form A to form A, in which 2 atoms move together, by 2.81 and 2.80 Å, at 0.47 eV. Those with no finished band include one from form A to form A, of 2.33 Å along ⟨111⟩, whose roughly relaxed middle lies at 0.64 eV.", "HSE06's barrier was sought only for the easiest path. In the semilocal functional, the easiest path takes 0.15 eV, and joining hops into one network in all three directions takes 1.01 eV, by a calculation that rests partly on structures which only the potential PET-OMat relaxed.", "To the potential this lattice is squeezed, with a mean pressure of 0.7 GPa, which can shift its own values.", "In the supercell the potential has 0.20 eV for the saddle that limits its own easiest path, and on the same structures, with no atom moved, a second potential, PET-OMat, has 0.20 eV.", "The remaining notes are on the crystal's structure and ground state.", "Learned potentials relaxed some other structures of this formula and put them higher, and DFT didn't calculate them, so one may still be lower."]}, "run_times": {"this_property": ["HSE06 single point (6 atoms, 45 k-points): 8 s on 16 vCPUs (AMD EPYC).", "HSE06 single point, 6 runs (49 atoms, 4 k-points, charged cell): 48 to 98 s each on 32 vCPUs, summing to 6.7 min.", "r²SCAN+rVV10 single point (6 atoms, 45 k-points): 6 s on 4 vCPUs (AMD EPYC).", "r²SCAN+rVV10 single point, 7 runs (49 atoms, 4 k-points, charged cell): 13 to 19 s each on 16 vCPUs (AMD EPYC), summing to 1.9 min.", "The learned potential PET-MAD, relaxations and nudged elastic bands for an interstitial's hops, then single points of the smaller cell in PET-OMat (49 atoms, at least 6 paths, minima and saddles relaxed again with 289 atoms): 11 min on 16 vCPUs (AMD EPYC).", "The learned potential PET-MAD, finite-difference Hessian to precondition DFT's steps, 3 runs (49 atoms): 38 to 40 s each on 4 vCPUs (AMD EPYC), summing to 1.9 min.", "Together these used 7.1 vCPU-hours."]}}